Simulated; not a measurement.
{"series": "A molecule breaks one of a surface atom's bonds (the etchant: HF; the proton's relay: HF; the surface: α-quartz SiO₂(10-10) with 7.6 vicinal silanols per nm²; the site: 1; the atom's end groups at first: F; the kind of bond: one to the solid; the earlier steps' gas: HF)", "what_changes": "the number of earlier steps on that atom", "about": "These values are gathered from the members' own records, and the series may have further members that aren't given here. A pair of members is compared in the methods that have both. The methods disagree on it if two put it in opposite orders, each by more than any stated margin, and it's otherwise too close to tell if one is within that margin. Signs are counted likewise. A percentage is null where the mean size is within the margin. Agreement between methods doesn't show that they're right.", "quantities": [{"quantity": "the barrier from the lowest earlier minimum on the surface to the saddle, in eV"}, {"quantity": "the largest rise on the whole way from the reactants to the products, any desorption included, in eV"}, {"quantity": "the saddle's energy from the gas, in eV"}, {"quantity": "the adsorption energy, in eV", "methods_and_checks": ["Plane-wave PAW DFT on slabs in VASP 6.6.1, with no zero-point terms. A learned potential proposed the structures, r²SCAN+rVV10 converged them, and any other method is a single point on those. Where 17 saddles from the same search were set against experiments, mostly for small molecules on silicon and metals, r²SCAN+rVV10's energy from the gas was off by 0.38 eV on average (70% of their mean size), and too low in 16. Against seven measured activation energies of eliminations from silanes, halodisilanes and germanes in the gas, r²SCAN+rVV10 with zero-point terms was off by 0.18 eV on average (8%), and missed our mark on the changes between like reactions (0.28 eV off, or about 100% of their mean size). On those molecules ωB97M-V (7%) and CCSD(T) (5%) met our marks. The highest step of one atom's removal didn't predict the measured activation energies of eight whole etches of Si and SiO₂, and missed our mark. Three of those, all by halogens or their atoms, had a stage for which no path to a stable product was found, and the other five were off by 0.8 eV on average (about 80%). These checks, and any counts of repeated searches, are from calculations in our DFT code, another code. The quickest 26 of 28 steps that were searched afresh in both codes had the same sort of outcome, though in one a search found only a part of the path. Their r²SCAN+rVV10 barriers and other energies differed by a mean 0.018 eV (under 2%), and by at most 0.05 eV but for two reaction energies (0.13 and 0.28 eV), whose searches probably found different products. The other 2 weren't compared. RPBE has no dispersion term, so can put a state that dispersion binds, as it does a large adsorbed molecule, far too high. The methods' agreement is therefore also counted without it. A value “on a cluster” is a hybrid's on the slab, corrected to the named method on a cluster that is cut from it, and so isn't independent of that hybrid's."], "agreement": {"margin": 0.03, "all methods but CCSD(T) on a cluster and RPBE and ωB97M-V on a cluster": {"on_each_pair's_order": {"agree": 2, "disagree": 0, "too_close_to_tell": 1}}, "all methods": {"on_each_pair's_order": {"agree": 1, "disagree": 1, "too_close_to_tell": 1}}, "HSE06-D3(BJ) against r²SCAN+rVV10": {"on_each_pair's_order": {"agree": 2, "disagree": 0, "too_close_to_tell": 1}, "mean_difference": 0.117, "mean_absolute_difference_as_percent_of_the_mean_size": 9.0}, "rev-vdW-DF2 against r²SCAN+rVV10": {"on_each_pair's_order": {"agree": 2, "disagree": 0, "too_close_to_tell": 1}, "mean_difference": 0.0867, "mean_absolute_difference_as_percent_of_the_mean_size": 6.7}, "CCSD(T) on a cluster against r²SCAN+rVV10": {"on_each_pair's_order": {"agree": 2, "disagree": 0, "too_close_to_tell": 1}, "mean_difference": 0.157, "mean_absolute_difference_as_percent_of_the_mean_size": 12.1}, "RPBE against r²SCAN+rVV10": {"on_each_pair's_order": {"agree": 1, "disagree": 1, "too_close_to_tell": 1}, "mean_difference": 0.597, "mean_absolute_difference_as_percent_of_the_mean_size": 45.9}, "ωB97M-V on a cluster against r²SCAN+rVV10": {"on_each_pair's_order": {"agree": 2, "disagree": 0, "too_close_to_tell": 1}, "mean_difference": 0.123, "mean_absolute_difference_as_percent_of_the_mean_size": 9.5}}}, {"quantity": "the reaction energy, in eV", "methods_and_checks": ["Plane-wave PAW DFT on slabs in VASP 6.6.1, with no zero-point terms. A learned potential proposed the structures, r²SCAN+rVV10 converged them, and any other method is a single point on those. Where 17 saddles from the same search were set against experiments, mostly for small molecules on silicon and metals, r²SCAN+rVV10's energy from the gas was off by 0.38 eV on average (70% of their mean size), and too low in 16. Against seven measured activation energies of eliminations from silanes, halodisilanes and germanes in the gas, r²SCAN+rVV10 with zero-point terms was off by 0.18 eV on average (8%), and missed our mark on the changes between like reactions (0.28 eV off, or about 100% of their mean size). On those molecules ωB97M-V (7%) and CCSD(T) (5%) met our marks. The highest step of one atom's removal didn't predict the measured activation energies of eight whole etches of Si and SiO₂, and missed our mark. Three of those, all by halogens or their atoms, had a stage for which no path to a stable product was found, and the other five were off by 0.8 eV on average (about 80%). These checks, and any counts of repeated searches, are from calculations in our DFT code, another code. The quickest 26 of 28 steps that were searched afresh in both codes had the same sort of outcome, though in one a search found only a part of the path. Their r²SCAN+rVV10 barriers and other energies differed by a mean 0.018 eV (under 2%), and by at most 0.05 eV but for two reaction energies (0.13 and 0.28 eV), whose searches probably found different products. The other 2 weren't compared. RPBE has no dispersion term, so can put a state that dispersion binds, as it does a large adsorbed molecule, far too high. The methods' agreement is therefore also counted without it. A value “on a cluster” is a hybrid's on the slab, corrected to the named method on a cluster that is cut from it, and so isn't independent of that hybrid's."], "agreement": {"margin": 0.03, "all methods but RPBE and CCSD(T) on a cluster and ωB97M-V on a cluster": {"on_each_pair's_order": {"agree": 2, "disagree": 0, "too_close_to_tell": 1}}, "all methods": {"on_each_pair's_order": {"agree": 1, "disagree": 2}}, "HSE06-D3(BJ) against r²SCAN+rVV10": {"on_each_pair's_order": {"agree": 3, "disagree": 0}, "mean_difference": 0.107, "mean_absolute_difference_as_percent_of_the_mean_size": 25.2}, "rev-vdW-DF2 against r²SCAN+rVV10": {"on_each_pair's_order": {"agree": 2, "disagree": 0, "too_close_to_tell": 1}, "mean_difference": 0.0367, "mean_absolute_difference_as_percent_of_the_mean_size": 21.3}, "RPBE against r²SCAN+rVV10": {"on_each_pair's_order": {"agree": 1, "disagree": 2}, "mean_difference": 0.0467, "mean_absolute_difference_as_percent_of_the_mean_size": 85.0}}}]}